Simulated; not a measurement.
{"formula": "Ca2MgSbAs", "space_group": "Cmc2_1", "property": "refractive index and optical absorption", "method": {"name": "r²SCAN+rVV10 by independent particles, moved to HSE06's gap, without excitons, local fields, phonons or spin–orbit coupling", "program": "dft", "known_error": "In our tests on 54 crystals with direct gaps over 1.2 eV, it missed the refractive index measured below the gap by 3% on average, while Abbe numbers were about a quarter too high, and absorption near the edge was often only half the measured."}, "notes": ["If p, d or f levels of Sb form a band edge, spin–orbit coupling mixes them, which can shrink the spread between polarisations.", "The onsets share the error of HSE06's gap. In our tests on 150 semiconductors to which it gave 1 to 4 eV, HSE06 missed the measured gap by 0.3 eV on average, and was up to about 1 eV too narrow in ionic ones.", "Coordinates of k are in the reciprocal axes of the conventional cell.", "The remaining notes are on the crystal's structure and ground state.", "The gap in r²SCAN+rVV10 is typically 20 to 30% too narrow, by our tests.", "With spin–orbit coupling a gap in r²SCAN+rVV10 is usually too narrow, so it needn't be nearer the real one than the gap without."], "caution": "Some of these results are doubtful; see the notes after them.", "values": {"refractive_index_at_long_wavelengths": 2.91, "electronic_permittivity": 8.46, "refractive_index_at_589_nm": 3.52, "refractive_index_at_589_nm_by_polarisation": {"along a": 3.39, "along b": 3.63, "along c": 3.55}, "birefringence_at_long_wavelengths": 0.034, "birefringence_at_589_nm": 0.239, "abbe_number": null, "onset_of_direct_absorption_at_1_per_μm_eV": 1.8, "onset_above_band_gap_eV": 0.16, "onset_of_direct_absorption_at_10_per_μm_eV": 2.71, "direct_absorption_at_589_nm_per_μm": 3.0, "efficiency_of_an_ideal_solar_cell_0.5_μm_thick_by_direct_absorption_percent": 22.8}, "structure": {"cell": {"a": 4.403, "b": 16.458, "c": 7.62}, "sites": [["Ca", "4a", 0, 0.0389, 0], ["Ca", "4a", 0, 0.2107, 0.368], ["Mg", "4a", 0, 0.4003, 0.1655], ["Sb", "4a", 0, 0.4319, 0.7937], ["As", "4a", 0, 0.1758, 0.7544]], "relaxed_in": "r²SCAN+rVV10", "starting_structure": "a calculated one from the Open Quantum Materials Database"}, "ground_state": {"method": "r²SCAN+rVV10", "program": "dft", "energy_above_hull_meV_per_atom": 11, "magnetic_order": "none"}, "notes_on_the_results": {"notes": ["Every transition is moved up by 0.28 eV, which makes the least direct gap 1.78 eV, as in HSE06. The band gap in HSE06 is 1.64 eV, and without phonons nothing is absorbed between the two.", "The transition across r²SCAN+rVV10's least direct gap, at the zone-boundary point k = (0, 1, 0), is allowed: its Kane energy 2|p|²/m is 1.04 eV, as a mean over polarisations (3.1 along a, 0.00 along b and 0.00 along c).", "Some polarisation reaches 1 per μm at 1.78 eV, and at 2.07 eV all of them do, a spread of 0.29 eV. By axis, it is first reached at 1.78 eV along a, 2.07 eV along b and 2.03 eV along c.", "Up to 9 eV, the mean ε₂, smoothed, has a peak of 15 at 3.6 eV.", "Light of 589 nm lies above the direct gap, so the index there is the real part of a complex one, which we haven't tested and which can change fast with the wavelength. The mean index rises by 0.3827 from 656 to 486 nm, for an Abbe number of 6.6, which doesn't count, since the crystal absorbs at or near those wavelengths.", "Sunlight (AM1.5G) offers 24.2 mA/cm² above the band gap of 1.64 eV, of which a film 500 nm thick on a mirror, with no reflection at its front, absorbs 18.5 by direct transitions. With only the radiative loss of a perfect absorber with that gap, a film's efficiency would be 22.8%.", "Spin–orbit coupling, which is left out, narrows the least direct gap by 0.13 eV, and may move the onsets by as much."]}, "run_times": {"this_property": ["HSE06 single point with band energies (10 atoms, 48 k-points, bands at 1 k-point): 43 s on 16 vCPUs (AMD EPYC).", "r²SCAN+rVV10 single point with independent-particle optics, 2 runs (10 atoms, 60 k-points): 33 s (1 k-point for the optics, 39 empty bands) and 6.3 min (70 empty bands) on 4 vCPUs (AMD EPYC).", "Together these used 39 vCPU-minutes."]}}